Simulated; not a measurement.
{"formula": "Y3RuIn3Sn2", "space_group": "P-62m", "property": "optical response and colour of a metal", "method": {"name": "r²SCAN", "program": "dft", "known_error": "In our tests on 21 metals, its reflectance near 633 nm missed the measured one by 4 percentage points in the median, but by 19 to 28 in copper, TiN and AuAl₂, and in an earlier test by 38 in VN."}, "notes": ["The spectrum is that of independent particles, without local fields or spin–orbit coupling. The free electrons' damping isn't calculated, but taken as 0.1 eV. The transitions between bands are smeared by 0.1 eV, and their lifetimes, which would smooth peaks and dips, are left out.", "A reflectance is a flat surface's at normal incidence, and the colour is that of its mirror reflection in daylight. They and ε are means over polarisations. The film is free-standing and has that mean ε, and the sunlight is AM1.5G. The sphere is far smaller than the wavelength, and a value for a range is a mean over photon energy. The dip is the lowest clear local minimum from 390 to 750 nm, and its place is only rough.", "The lowest plasmon is taken as the first energy at which ε₁ rises through zero with an ε₂ under 2, or under 5 if that zero is sharp. The strongest peak of energy loss can lie far higher. Over 8 eV ε₁ often grazes zero, so the plasmon can be many eV wide, and another zero could have counted. Its energy hasn't been tested against measurement."], "structure": {"cell": {"a": 7.553, "c": 4.423}, "sites": [["Y", "3f", 0.3893, 0, 0], ["Ru", "1a", 0, 0, 0], ["In", "3g", 0.7678, 0, 0.5], ["Sn", "2d", "1/3", "2/3", 0.5]], "relaxed_in": "r²SCAN", "starting_structure": "a calculated one from the Alexandria database"}, "values": {"unscreened_plasma_energy_of_free_electrons_eV": 1.92, "least_unscreened_plasma_energy_over_polarisations_eV": 1.86, "polarisation_of_plasmon_and_onset": "none, as they are those of the mean ε", "lowest_plasmon_eV": 13.37, "interband_onset_eV": null, "reflectance_percent": {"450 nm": 56, "550 nm": 46, "633 nm": 47, "650 nm": 47}, "permittivity_at_633_nm": {"ε1": 11, "ε2": 17}, "dip_in_reflectance": {"wavelength_nm": 570, "reflectance_percent": 46}, "interband_ε2": {"0.5 eV": 14, "0.75 eV": 19, "1 eV": 25, "1.25 eV": 18, "1.5 eV": 23, "2 eV": 17, "3 eV": 21, "5 eV": 7.5}, "colour_CIELAB": {"L*": 74, "a*": 2, "b*": -8, "C*": 8}, "sunlight_absorbed_by_an_opaque_piece_percent": 50, "daylight_through_a_10_nm_film_percent": 22, "width_of_hyperbolic_range_eV": 0.0, "absorption_of_a_small_sphere_in_water_um2_per_um3": {"400 to 700 nm": 9.3, "700 to 1350 nm": 3.7}, "mean_interband_ε2_from_800_to_2500_nm": 20}, "ground_state": {"method": "r²SCAN", "program": "dft", "energy_above_hull_meV_per_atom": 0, "magnetic_order": "none"}, "notes_on_the_results": {"notes": ["The free electrons' plasma energy is 1.92 eV (2.0 across c and 1.9 along c). The mean ε₁ first rises through zero at 0.36 eV, but with an ε₂ of 22 that is too damped to count as a plasmon. The lowest zero that is sharp, or has little loss, is the plasmon at 13.37 eV.", "Up to 8 eV, the mean ε₂ of the transitions between bands has local peaks of 26 at 1.0 eV, 25 at 1.6 eV and 27 at 2.6 eV. It is already over 1 at 0.3 eV, the lowest energy that is looked at, so no onset is given. A clear window, in which it stays under 1 just above the plasmon, is looked for only where the plasmon lies under 5 eV.", "At 633 nm, depending on the polarisation, it reflects 48% across c and 44% along c, a contrast of 3 points by the unrounded values.", "The absorption of a small sphere of it in water has no strong, clear peak between 0.5 and 5 eV, but rises to 71 μm² per μm³ by 5 eV. The sphere's plasmon needs ε₁ near −3.5 and a small ε₂.", "From 2.83 eV to 3.32 eV, ε₁ is negative for one polarisation and positive for another. But to count as hyperbolic it has to be larger in size than ε₂ in both, and no such range is 0.05 eV wide. Within that stretch it comes nearest at 3.25 eV, where ε is −2.8 + 20i across c and 3.3 + 21i along c."]}, "run_times": {"this_property": ["r²SCAN single point with independent-particle optics (9 atoms, 360 k-points, 81 empty bands): 19 min on 4 vCPUs (AMD EPYC)."]}}